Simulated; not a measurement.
{"formula": "Na4SrSi3O9", "space_group": "R32", "property": "phonon spectrum", "method": {"name": "harmonic phonons by finite displacements in r²SCAN", "program": "Our DFT code for the forces and phonopy 4.13 for the interpolation, with our own scripts for the force constants and sums", "known_error": "In our tests of r²SCAN, 11 of 136 crystals with a measured structure had an imaginary mode, and in 7 crystals whose lowest mode was at 20i to 73i cm⁻¹, VASP's lay within 9 cm⁻¹ of it."}, "notes": ["The force constants are from frozen waves at 4 distinct wavevectors, on a superlattice that is at least 13 Å across.", "The LO–TO splitting is from Born charges and ε∞ found by perturbation theory in our DFT code with r²SCAN.", "The optical frequencies at Γ are without the shift of the longitudinal modes.", "The zone's boundary is listed only where a wave doubles the cell.", "The dispersion's lines are in the reciprocal axes of the conventional cell, and run from Γ up to the wave that doubles the primitive cell. A point with * is interpolated, which is least sure for the lowest branches, and can make a real mode imaginary. At ζ = 0 the longitudinal modes have their shift for that direction.", "A negative frequency is an imaginary one.", "Wavevectors q are in the reciprocal axes of the conventional cell. After ≡ comes the shortest equivalent one.", "The remaining notes are on the crystal's structure and ground state.", "The gap in r²SCAN is typically 20 to 30% too narrow, by our tests."], "caution": "Some of these results are doubtful; see the notes after them.", "structure": {"cell": {"a": 10.779, "c": 6.557}, "sites": [["Na", "3a", 0, 0, 0], ["Na", "9e", 0.4802, 0, 0.5], ["Sr", "3b", 0, 0, 0.5], ["Si", "9d", 0.5339, 0, 0], ["O", "9e", 0.7404, 0, 0.5], ["O", "18f", 0.0634, 0.2022, 0.2309]], "relaxed_in": "r²SCAN", "starting_structure": "a calculated one from the Materials Project"}, "values": {"has_imaginary_modes": true, "most_imaginary_frequency_cm-1": -87, "most_imaginary_at": "q = (0, 1/2, 1) ≡ (1/2, 1/2, 0)", "highest_frequency_cm-1": 1137, "optical_frequencies_at_gamma_cm-1": [-75, 25, 37, 37, 50, 50, 114, 114, 135, 146, 146, 169, 179, 196, 196, 209, 209, 224, 224, 225, 229, 251, 299, 299, 331, 331, 341, 347, 347, 427, 427, 436, 440, 471, 505, 505, 569, 656, 656, 917, 917, 970, 974, 1053, 1053, 1055, 1070, 1070], "highest_longitudinal_frequency_at_gamma_cm-1": 1137, "frequencies_at_zone_boundary_cm-1": {"q = (0, 1/2, 1) ≡ (1/2, 1/2, 0)": [-87, -46, -23, 29, 54, 90, 91, 111, 116, 117, 126, 141, 149, 159, 162, 169, 175, 194, 204, 216, 216, 221, 232, 245, 253, 284, 296, 319, 332, 345, 363, 378, 404, 433, 459, 462, 465, 503, 529, 553, 648, 663, 917, 930, 970, 981, 1042, 1058, 1072, 1075, 1124], "q = (1/2, 0, 1/2)": [-65, -64, -23, 19, 71, 73, 90, 105, 113, 122, 127, 139, 150, 157, 177, 177, 185, 190, 198, 201, 214, 216, 239, 245, 266, 286, 301, 309, 322, 333, 365, 379, 401, 436, 470, 478, 484, 493, 512, 590, 596, 691, 904, 945, 946, 1030, 1034, 1052, 1069, 1074, 1104], "q = (0, 0, 3/2) ≡ (0, 1, 1/2)": [-57, -57, -42, 54, 54, 58, 102, 111, 111, 136, 136, 136, 142, 161, 161, 182, 182, 205, 212, 212, 221, 221, 228, 239, 283, 283, 309, 325, 325, 327, 381, 381, 385, 436, 436, 451, 476, 490, 490, 594, 594, 699, 918, 944, 944, 1033, 1033, 1060, 1060, 1071, 1093]}, "dispersion_cm-1": {"(ζ, 0, 0)": {"ζ = 0": [-75, 0, 0, 0, 25, 37, 40, 50, 56, 114, 115, 135, 146, 150, 169, 179, 196, 202, 209, 222, 224, 225, 229, 251, 256, 299, 304, 331, 336, 341, 347, 347, 427, 436, 440, 448, 471, 505, 531, 569, 656, 662, 917, 937, 970, 974, 1053, 1055, 1057, 1070, 1137], "ζ = 3/4*": [-84, -38, 10, 35, 51, 73, 90, 110, 113, 125, 131, 136, 150, 152, 160, 166, 180, 197, 207, 216, 218, 226, 230, 243, 258, 286, 288, 319, 331, 348, 362, 372, 404, 442, 454, 462, 465, 505, 525, 553, 651, 662, 919, 930, 970, 980, 1043, 1057, 1067, 1085, 1120], "ζ = 3/2": [-87, -46, -23, 29, 54, 90, 91, 111, 116, 117, 126, 141, 149, 159, 162, 169, 175, 194, 204, 216, 216, 221, 232, 245, 253, 284, 296, 319, 332, 345, 363, 378, 404, 433, 459, 462, 465, 503, 529, 553, 648, 663, 917, 930, 970, 981, 1042, 1058, 1072, 1075, 1124]}, "(ζ, ζ, 0)": {"ζ = 0": [-75, 0, 0, 0, 25, 37, 40, 50, 56, 114, 115, 135, 146, 150, 169, 179, 196, 202, 209, 222, 224, 225, 229, 251, 256, 299, 304, 331, 336, 341, 347, 347, 427, 436, 440, 448, 471, 505, 531, 569, 656, 662, 917, 937, 970, 974, 1053, 1055, 1057, 1070, 1137], "ζ = 1/3*": [-83, -41, -16, 30, 53, 75, 82, 89, 108, 120, 130, 132, 152, 152, 159, 176, 183, 188, 208, 216, 223, 223, 235, 245, 252, 286, 296, 322, 332, 345, 360, 371, 413, 432, 454, 461, 465, 503, 529, 558, 650, 663, 917, 932, 970, 980, 1045, 1057, 1068, 1074, 1128], "ζ = 1/2": [-87, -46, -23, 29, 54, 90, 91, 111, 116, 117, 126, 141, 149, 159, 162, 169, 175, 194, 204, 216, 216, 221, 232, 245, 253, 284, 296, 319, 332, 345, 363, 378, 404, 433, 459, 462, 465, 503, 529, 553, 648, 663, 917, 930, 970, 981, 1042, 1058, 1072, 1075, 1124]}, "(0, 0, ζ)": {"ζ = 0": [-71, 0, 0, 0, 37, 37, 50, 50, 84, 114, 114, 146, 146, 169, 179, 192, 196, 196, 209, 209, 224, 224, 229, 231, 260, 299, 299, 331, 331, 341, 347, 347, 427, 427, 436, 471, 505, 505, 521, 569, 656, 656, 917, 917, 974, 1030, 1053, 1053, 1070, 1070, 1079], "ζ = 3/4*": [-86, -50, -46, 30, 37, 62, 99, 108, 112, 118, 127, 138, 147, 156, 158, 169, 176, 205, 212, 214, 220, 222, 245, 255, 257, 287, 297, 307, 309, 349, 353, 384, 392, 460, 462, 466, 476, 512, 517, 559, 628, 676, 913, 928, 959, 999, 1044, 1050, 1065, 1099, 1106], "ζ = 7/8*": [-87, -40, -33, 33, 45, 54, 102, 110, 114, 123, 129, 130, 150, 153, 157, 166, 171, 209, 215, 215, 221, 222, 243, 248, 252, 286, 295, 314, 317, 347, 358, 380, 397, 453, 462, 464, 468, 514, 521, 552, 644, 664, 921, 923, 966, 986, 1042, 1053, 1067, 1097, 1112], "ζ = 3/2": [-57, -57, -42, 54, 54, 58, 102, 111, 111, 136, 136, 136, 142, 161, 161, 182, 182, 205, 212, 212, 221, 221, 228, 239, 283, 283, 309, 325, 325, 327, 381, 381, 385, 436, 436, 451, 476, 490, 490, 594, 594, 699, 918, 944, 944, 1033, 1033, 1060, 1060, 1071, 1093]}}, "density_of_states": {"bin_width_cm-1": 100, "percent_of_modes": [10, 21, 16, 11, 10, 5, 4, 0, 0, 7, 9, 2], "percent_imaginary": 5.1}, "mean_frequency_cm-1": null, "zero_point_energy_meV_per_atom": null, "vibrational_entropy_J_per_K_mol_atoms": null, "isochoric_heat_capacity_J_per_K_mol_atoms": null}, "ground_state": {"method": "r²SCAN", "program": "our DFT code", "energy_above_hull_meV_per_atom": 36, "magnetic_order": "none"}, "notes_on_the_results": {"notes": ["There are imaginary modes at 4 of the 4 wavevectors that were calculated. The lowest calculated mode is 87i cm⁻¹ at q = (0, 1/2, 1) ≡ (1/2, 1/2, 0). It has 82% of its kinetic energy on O and 11% on Na. O moves furthest. So the crystal would distort at 0 K, unless zero-point motion prevents it. Heat can make such a structure stable, which harmonic phonons can't show.", "The sums over the modes don't count as values, since they need every mode to be real. With every imaginary mode, which is 5.1% of all, taken as a real one of the same size, the sums over the zone give a mean frequency of 396 cm⁻¹, a zero-point energy of 73.7 meV per atom, and at 298 K an entropy of 23.2 and a heat capacity of 18.2 J/(K·mol of atoms). The lowest gap in the spectrum runs from 531 to 551 cm⁻¹."]}, "run_times": {"this_property": ["Our DFT code, r²SCAN single point, 23 runs (17 atoms, 4×4×4 k-mesh): 13 to 31 s each on 4 vCPUs, summing to 7.7 min.", "Our DFT code, r²SCAN single point, 63 runs (34 atoms, 32 k-points): 8 to 15 s each on 16 vCPUs (AMD EPYC), summing to 13 min.", "Our DFT code, r²SCAN DFPT permittivity and Born charges with their ground state (17 atoms, 54 k-points, further k-points of its own for the field's response): 15 s on 16 vCPUs (AMD EPYC).", "phonopy, phonon spectrum and thermal properties from given force constants (17 atoms): 4 s on 4 vCPUs (AMD EPYC).", "phonopy, phonon density of states from given force constants (17 atoms): 2 s on 4 vCPUs (AMD EPYC).", "phonopy, phonon dispersion from given force constants (17 atoms): 2 s on 4 vCPUs (AMD EPYC).", "Together these used 4.0 vCPU-hours."]}}